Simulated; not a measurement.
{"formula": "La2Rh2Sn3", "space_group": "C2/m", "property": "band gap", "method": {"name": "HSE06, without phonons or spin–orbit coupling", "program": "dft", "known_error": "In our tests HSE06 closed several narrow gaps, of up to 0.3 eV, and an optical one of 0.75 eV. A zero can also be false where the real crystal has a lower symmetry."}, "values": {"band_gap_eV": 0.0, "band_gap_with_spin_orbit_eV": null}, "structure": {"cell": {"a": 10.875, "b": 4.46, "c": 7.485, "beta": 115}, "sites": [["La", "4i", 0.354, 0, 0.2105], ["Rh", "4i", 0.3637, 0, 0.7819], ["Sn", "2a", 0, 0, 0], ["Sn", "4i", 0.1302, 0, 0.4465]], "relaxed_in": "r²SCAN", "starting_structure": "a calculated one from the Alexandria database"}, "ground_state": {"method": "r²SCAN", "program": "dft", "energy_above_hull_meV_per_atom": 105, "band_gap_eV": 0.0, "band_gap_with_spin_orbit_eV": 0.0, "magnetic_order": "none"}, "notes_on_the_results": {"notes": ["HSE06 with spin–orbit coupling wasn't run, since so plain a metal would have no gap with it either."]}, "run_times": {"this_property": ["HSE06 single point with band energies (7 atoms, 100 k-points, bands at 11 k-points): 25 s on 16 vCPUs (AMD EPYC)."]}}